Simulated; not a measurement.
{"material": "amorphous SiO₂/largely crystalline HfO₂ with an oxide layer of 50% Al and 50% B", "family": "dipole layers between amorphous silica and largely crystalline hafnia", "design": {"dopant": "Al", "codopant": "B", "share": 50}, "added_cations_1e14_per_cm2": {"Al": 3.63, "B": 3.63}, "method": "Learned potentials made this structure. NEP89 quenched the two films, and PET-MAD relaxed them, and then, with every mass set to 25 u, melted the middle of the stack at 5000 K, held it at 3200 K for 4.5 ps, cooled it to 1400 K in 9 ps and then to 100 K, and relaxed it. r²SCAN at 500 eV (PAW, Γ point, dipole correction) then relaxed it for up to 12 steps, towards 0.12 eV/Å. Atoms tagged 0 stayed where the potentials put them, and those tagged 2 moved as one body. The undoped stacks' and crystalline oxides' values were calculated beforehand in the DFT code, with the same PAW files. A threshold shift is the vacuum step of a blank, which is the same stack with a layer of HfO₂, less this stack's.", "check_against_measurements": "This method missed its check: for six elements, differences between mean shifts were 0.32 V off, where 0.25 was allowed and predicting no change gives 0.44. That supports a large change's direction, and not its size. The other quantities are unchecked. Measured with Al alone, in other stacks: +40 mV for each 10¹⁴/cm² (Suarez-Segovia et al., IEEE Electron Device Letters), and +0.12 V for 0.56 nm of its oxide (Zheng et al., IEEE Transactions on Electron Devices, 2022). No measured shift was compared for B.", "limits": "There is no silicon channel, gate metal or fixed charge, and the layer was put at the interface by hand. The potentials have no explicit long-range electrostatics. PET-MAD's energies favour large dipoles more than r²SCAN's do, so it probably exaggerates differences between layers. The slab's free faces can set its gap. The melt's height is fixed by an assumed volume for each oxide, which the added thickness mostly repeats.", "note": "This is one small glass. Its step scatters from glass to glass by 0.6 to 1.2 V, depending on the layer, so only the mean of many is a prediction. A state's shares are as the DFT code divides it among the atoms, and another division would give other shares.", "zero_of_the_shifts": "The blank only adds HfO₂ to HfO₂, which should shift nothing, yet its vacuum step lies 0.26 ± 0.05 V from that of the stack with no layer, for an unknown cause. So the zero of these shifts is unsure by about that much, and those from the blank were mostly more negative than the measured ones.", "threshold_shift_of_all_cells_V": {"mean": 0.003, "standard_error": 0.094, "cells": 128, "mean_from_the_stack_with_no_layer": 0.268}, "r2SCAN": {"vacuum_step_hafnia_less_silica_eV": -1.817, "slab_gap_eV": 4.298, "highest_filled_state_shares": {"Si": 0.01, "O": 0.95, "Hf": 0.03, "B": 0.0, "Al": 0.01}, "lowest_empty_state_shares": {"Si": 0.0, "O": 0.38, "Hf": 0.61, "B": 0.0, "Al": 0.0}, "threshold_shift_V": 0.337, "largest_force_left_eV_per_angstrom": 0.091, "dopants": {"Al": {"effective_coordination_number": 4.1, "oxygen_bond_angstrom": 1.802, "share_of_its_oxygens_on_Si": 0.38, "share_of_its_oxygens_on_Hf": 0.62}, "B": {"effective_coordination_number": 2.96, "oxygen_bond_angstrom": 1.372, "share_of_its_oxygens_on_Si": 0.3, "share_of_its_oxygens_on_Hf": 0.4}}, "Si_O_Si_bridges": 43, "oxygens_on_one_Si": 10, "O_O_bonds": 0}, "structure_from_the_learned_potentials": {"cell_angstrom": [10.5, 10.5, 29.0], "elements": "Si O Si O O O O O O Si O O Si O O O Si O O O Si O O O Si O O O O O Si O Si Si Si Si Si Si O O O O O Si Si O O O Si O O Si O Si Si O O Si O Si O O O O Si O O O O O Si O O Hf O O O O O O O O Hf Hf O Hf O O Hf O O O O O O O O O Hf Hf Hf Hf Hf Hf Hf O Hf O O O O O Hf Hf Hf Hf O O O Hf O O O Hf O O O Hf O O O O O Hf Hf O O O O Hf O Hf O O B Al Al Al O B B B O O Al O O O O O O O O O", "tags": "00101001100001000111111100000101000011100011011011010110011001000110111021122122111211212121211222121211122111121121221122221122221212211212122111111111111111111111", "positions_angstrom": [[4.132, 8.754, 6.138], [2.688, 8.373, 5.436], [9.938, 9.453, 12.218], [7.721, 10.191, 6.5], [8.681, 8.466, 12.526], [3.812, 10.216, 6.746], [1.936, 1.716, 6.257], [4.142, 2.71, 10.382], [4.364, 9.046, 12.203], [5.612, 3.394, 6.85], [0.353, 2.418, 8.346], [10.269, 0.332, 6.853], [8.254, 7.881, 8.674], [9.315, 2.805, 10.529], [8.756, 3.938, 8.109], [3.432, 5.638, 8.556], [9.342, 2.672, 8.94], [3.422, 4.806, 13.565], [1.859, 7.48, 12.937], [4.467, 10.442, 10.107], [4.512, 8.878, 10.616], [5.514, 5.156, 10.369], [8.148, 2.058, 12.817], [1.577, 6.362, 10.38], [0.407, 1.832, 6.808], [3.043, 1.366, 8.526], [9.001, 9.326, 8.656], [4.945, 4.82, 6.427], [0.233, 7.231, 5.758], [0.431, 8.663, 11.214], [9.237, 6.753, 6.196], [3.335, 8.092, 9.882], [8.638, 3.799, 6.482], [2.546, 6.866, 9.181], [3.883, 5.871, 7.002], [1.753, 7.31, 6.284], [0.941, 7.154, 11.656], [6.521, 2.286, 12.619], [2.173, 1.186, 11.064], [9.83, 2.774, 5.981], [2.514, 5.866, 6.106], [5.71, 3.415, 8.454], [0.405, 2.135, 12.462], [10.216, 10.248, 15.213], [7.04, 8.724, 6.28], [6.518, 2.91, 11.111], [0.336, 9.718, 13.654], [8.46, 1.379, 8.462], [5.47, 3.566, 10.056], [9.426, 0.277, 11.497], [4.424, 7.41, 7.026], [8.6, 7.043, 11.712], [5.634, 8.903, 5.476], [5.838, 6.386, 11.37], [9.431, 1.861, 11.845], [9.16, 6.843, 7.819], [8.917, 5.226, 5.769], [3.475, 1.273, 10.064], [8.325, 7.307, 10.144], [3.354, 1.25, 6.958], [6.888, 8.104, 7.802], [10.042, 6.33, 11.973], [7.098, 3.296, 6.185], [4.581, 2.198, 6.446], [8.854, 0.055, 7.612], [0.56, 1.045, 15.665], [5.559, 0.924, 12.642], [1.863, 7.658, 7.903], [7.286, 6.207, 12.121], [5.764, 7.813, 10.54], [4.588, 10.266, 13.239], [8.114, 7.74, 5.534], [9.129, 1.469, 23.509], [1.942, 2.462, 16.189], [6.271, 3.642, 16.667], [6.32, 1.466, 23.56], [9.13, 4.971, 23.507], [5.868, 2.865, 19.063], [1.39, 3.217, 21.748], [3.885, 8.467, 23.51], [8.076, 8.508, 19.936], [8.095, 10.273, 17.98], [4.705, 8.0, 15.694], [10.424, 10.216, 23.136], [2.091, 6.518, 17.963], [3.961, 3.345, 19.432], [3.88, 1.474, 23.505], [2.697, 4.989, 19.945], [7.757, 1.468, 22.036], [8.098, 1.523, 19.881], [3.921, 6.716, 21.551], [10.371, 8.329, 18.793], [9.136, 8.469, 23.51], [3.065, 10.417, 13.749], [3.819, 2.209, 15.752], [3.877, 4.971, 23.511], [6.319, 4.967, 23.561], [3.915, 3.224, 21.55], [6.933, 1.548, 17.991], [5.174, 6.718, 23.136], [1.549, 8.451, 17.431], [2.508, 4.969, 22.034], [9.669, 2.954, 19.613], [3.813, 6.855, 19.369], [6.551, 8.702, 18.446], [6.64, 3.218, 21.747], [10.427, 6.718, 23.132], [1.692, 3.688, 14.716], [2.607, 3.497, 17.919], [2.578, 8.461, 19.888], [8.928, 5.394, 17.384], [9.166, 3.216, 21.553], [6.796, 4.757, 18.194], [9.459, 10.127, 19.427], [7.757, 4.968, 22.036], [3.783, 10.13, 19.398], [9.169, 10.216, 21.552], [1.07, 4.968, 23.558], [8.637, 3.112, 17.805], [9.089, 6.588, 19.304], [1.07, 1.467, 23.564], [6.326, 8.469, 23.562], [6.643, 10.217, 21.744], [5.169, 3.218, 23.134], [6.485, 1.17, 16.011], [2.705, 8.369, 15.497], [6.645, 6.719, 21.75], [5.177, 10.216, 23.134], [1.393, 10.218, 21.748], [3.92, 10.214, 21.553], [0.134, 1.278, 19.349], [9.17, 6.719, 21.55], [5.533, 0.143, 18.477], [2.512, 8.469, 22.036], [2.506, 1.468, 22.037], [3.152, 1.505, 19.9], [0.037, 4.93, 19.482], [1.396, 6.72, 21.742], [5.008, 5.238, 18.947], [10.42, 3.216, 23.136], [7.234, 6.787, 18.357], [7.761, 8.468, 22.037], [1.076, 8.466, 23.559], [7.988, 4.845, 19.916], [1.728, 2.032, 12.078], [2.07, 8.941, 13.91], [5.505, 2.629, 15.458], [6.996, 10.098, 15.391], [6.578, 8.701, 16.388], [2.561, 3.778, 13.68], [9.497, 4.172, 17.303], [4.323, 5.789, 13.676], [0.319, 3.872, 17.181], [5.496, 9.594, 14.44], [1.518, 4.886, 18.435], [0.15, 9.003, 16.142], [4.746, 6.405, 12.534], [2.637, 2.828, 12.687], [5.962, 3.132, 13.848], [5.151, 8.445, 19.866], [4.791, 6.248, 14.882], [2.523, 10.083, 17.84], [8.648, 10.32, 14.927], [4.512, 7.767, 17.625]]}, "structure_after_r2SCAN": {"cell_angstrom": [10.5, 10.5, 29.0], "elements": "Si O Si O O O O O O Si O O Si O O O Si O O O Si O O O Si O O O O O Si O Si Si Si Si Si Si O O O O O Si Si O O O Si O O Si O Si Si O O Si O Si O O O O Si O O O O O Si O O Hf O O O O O O O O Hf Hf O Hf O O Hf O O O O O O O O O Hf Hf Hf Hf Hf Hf Hf O Hf O O O O O Hf Hf Hf Hf O O O Hf O O O Hf O O O Hf O O O O O Hf Hf O O O O Hf O Hf O O B Al Al Al O B B B O O Al O O O O O O O O O", "tags": "00101001100001000111111100000101000011100011011011010110011001000110111021122122111211212121211222121211122111121121221122221122221212211212122111111111111111111111", "positions_angstrom": [[4.132, 8.754, 6.138], [2.688, 8.373, 5.436], [9.937, 9.49, 12.207], [7.721, 10.191, 6.5], [8.639, 8.554, 12.489], [3.812, 10.216, 6.746], [1.936, 1.716, 6.257], [4.177, 2.75, 10.376], [4.516, 8.971, 12.291], [5.612, 3.394, 6.85], [0.353, 2.418, 8.346], [10.269, 0.332, 6.853], [8.254, 7.881, 8.674], [9.321, 2.835, 10.524], [8.756, 3.938, 8.109], [3.432, 5.638, 8.556], [9.342, 2.672, 8.94], [3.408, 4.935, 14.038], [1.861, 7.494, 12.878], [4.328, 10.451, 10.234], [4.47, 8.871, 10.678], [5.69, 5.18, 10.229], [8.159, 2.085, 12.824], [1.515, 6.366, 10.341], [0.407, 1.832, 6.808], [3.043, 1.366, 8.526], [9.001, 9.326, 8.656], [4.945, 4.82, 6.427], [0.233, 7.231, 5.758], [0.41, 8.69, 11.197], [9.237, 6.753, 6.196], [3.281, 8.088, 9.953], [8.638, 3.799, 6.482], [2.546, 6.866, 9.181], [3.883, 5.871, 7.002], [1.753, 7.31, 6.284], [0.901, 7.169, 11.622], [6.536, 2.29, 12.595], [2.134, 1.41, 11.076], [9.83, 2.774, 5.981], [2.514, 5.866, 6.106], [5.71, 3.415, 8.454], [0.405, 2.311, 12.497], [10.194, 10.205, 15.227], [7.04, 8.724, 6.28], [6.552, 2.929, 11.1], [0.313, 9.694, 13.667], [8.46, 1.379, 8.462], [5.518, 3.586, 10.039], [9.519, 0.358, 11.523], [4.424, 7.41, 7.026], [8.539, 7.102, 11.727], [5.634, 8.903, 5.476], [5.808, 6.372, 11.305], [9.46, 1.939, 11.867], [9.16, 6.843, 7.819], [8.917, 5.226, 5.769], [3.438, 1.346, 10.08], [8.285, 7.312, 10.149], [3.354, 1.25, 6.958], [6.888, 8.104, 7.802], [9.985, 6.39, 11.989], [7.098, 3.296, 6.185], [4.581, 2.198, 6.446], [8.854, 0.055, 7.612], [0.579, 0.972, 15.679], [5.593, 0.921, 12.556], [1.863, 7.658, 7.903], [7.2, 6.318, 12.175], [5.708, 7.807, 10.499], [4.602, 10.312, 13.207], [8.114, 7.74, 5.534], [9.111, 1.378, 23.516], [1.951, 2.401, 16.183], [6.046, 4.085, 16.44], [6.302, 1.376, 23.566], [9.112, 4.88, 23.514], [5.802, 2.815, 18.85], [1.372, 3.127, 21.754], [3.867, 8.377, 23.517], [8.07, 8.412, 19.95], [8.119, 10.156, 18.032], [4.695, 8.115, 15.68], [10.406, 10.125, 23.143], [2.05, 6.43, 17.934], [3.936, 3.284, 19.426], [3.862, 1.383, 23.512], [2.656, 4.908, 19.938], [7.739, 1.378, 22.043], [8.039, 1.477, 19.917], [3.903, 6.626, 21.557], [10.381, 8.252, 18.807], [9.118, 8.379, 23.517], [3.034, 10.446, 13.575], [3.826, 2.175, 15.746], [3.859, 4.881, 23.518], [6.301, 4.876, 23.567], [3.897, 3.134, 21.557], [6.942, 1.373, 18.113], [5.156, 6.627, 23.143], [1.53, 8.364, 17.38], [2.49, 4.878, 22.041], [9.598, 2.924, 19.598], [3.794, 6.756, 19.348], [6.549, 8.597, 18.455], [6.622, 3.128, 21.754], [10.409, 6.627, 23.138], [1.636, 3.624, 14.738], [2.587, 3.435, 17.918], [2.565, 8.367, 19.909], [8.931, 5.334, 17.38], [9.148, 3.126, 21.56], [6.752, 4.714, 18.094], [9.49, 10.001, 19.457], [7.739, 4.878, 22.043], [3.75, 10.034, 19.413], [9.151, 10.126, 21.559], [1.052, 4.878, 23.564], [8.495, 3.078, 17.778], [9.07, 6.481, 19.31], [1.052, 1.376, 23.57], [6.308, 8.379, 23.568], [6.625, 10.126, 21.751], [5.151, 3.128, 23.141], [6.537, 1.336, 16.107], [2.682, 8.431, 15.445], [6.627, 6.629, 21.756], [5.159, 10.126, 23.141], [1.375, 10.128, 21.755], [3.902, 10.124, 21.56], [0.053, 1.228, 19.36], [9.152, 6.629, 21.557], [5.518, 0.033, 18.528], [2.494, 8.379, 22.043], [2.488, 1.378, 22.044], [3.149, 1.422, 19.9], [0.022, 4.867, 19.497], [1.378, 6.629, 21.749], [5.022, 5.16, 19.074], [10.402, 3.126, 23.143], [7.232, 6.72, 18.328], [7.743, 8.378, 22.044], [1.058, 8.376, 23.566], [7.984, 4.765, 19.914], [1.713, 2.299, 12.055], [2.071, 8.963, 13.835], [5.477, 2.754, 15.467], [6.965, 10.232, 15.434], [6.534, 8.814, 16.408], [2.532, 3.93, 13.758], [9.436, 4.089, 17.293], [4.313, 5.848, 13.604], [0.249, 3.734, 17.238], [5.431, 9.816, 14.534], [1.484, 4.803, 18.43], [0.081, 8.947, 16.164], [4.558, 6.073, 12.283], [2.591, 3.208, 12.588], [5.934, 3.105, 13.82], [5.126, 8.338, 19.843], [4.959, 6.605, 14.55], [2.505, 9.978, 17.842], [8.625, 10.355, 14.962], [4.492, 7.634, 17.576]]}, "run_times": ["melt and quench of 2 cells with the learned potential PET-MAD, 64 runs (164 atoms): 2,103 to 6,297 s each on 4 vCPUs (AMD EPYC, Intel Xeon).", "r²SCAN relaxation, 128 runs (164 atoms): 118 to 925 s each on 16 vCPUs (AMD EPYC, Intel Xeon).", "HSE06 single point, 4 runs (164 atoms): 369 to 558 s each on 16 vCPUs (AMD EPYC)."]}